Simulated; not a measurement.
{"formula": "YS2", "space_group": "Pnma", "property": "spin–orbit splittings at the band edges", "method": {"name": "r²SCAN with spin–orbit coupling", "program": "dft", "known_error": "In our tests on 11 semiconductors with no atom heavier than tellurium, r²SCAN's split-off energies were typically 5% under the measured ones (in Carrier and Wei, arXiv:cond-mat/0403409), while its gaps are usually too narrow, and its spin splittings have had only one test against measurement (Sakano et al., arXiv:1205.3005)."}, "notes": ["The bands, and so the gap, were made self-consistent with spin–orbit coupling, with no atom moved.", "The crystal has an inversion, which with time reversal keeps every level twofold, so no band's spins are split.", "Coordinates of k are in the reciprocal axes of the conventional cell."], "caution": "The crystal's structure or ground state is in some doubt; see the notes after the results.", "values": {"r²SCAN_gap_without_the_coupling_eV": 0.56, "r²SCAN_gap_with_the_coupling_eV": 0.56, "valence_top_at": "near k = (0.43, 0, 0.48)", "conduction_bottom_at": "Γ", "valence_spin_splitting_meV": 0, "valence_spin_splitting_coefficient_α_eV_Å": 0, "conduction_spin_splitting_meV": 0, "conduction_spin_splitting_coefficient_α_eV_Å": 0}, "structure": {"cell": {"a": 7.806, "b": 15.784, "c": 3.945}, "sites": [["Y", "8d", 0.1291, 0.1119, 0.2181], ["S", "4c", 0.105, 0.25, 0.6617], ["S", "4c", 0.3888, 0.25, 0.1569], ["S", "8d", 0.1253, 0.5655, 0.2404]], "relaxed_in": "r²SCAN", "starting_structure": "a guess, made by putting other elements into another crystal's structure, and relaxing or resizing it with learned potentials"}, "ground_state": {"method": "r²SCAN", "program": "dft", "energy_above_hull_meV_per_atom": 24, "magnetic_order": "none"}, "notes_on_the_results": {"notes": ["Without the coupling, neither edge is a threefold level that lies clear of the other bands, so no split-off energy is given.", "The remaining notes are on the crystal's structure and ground state.", "Another structure of this formula, one from OQMD in space group C2/m, lies 22 meV per atom below the crystal.", "At its size, the gap in r²SCAN is typically 20 to 40% too narrow, by our tests, and can be under half the real one."]}, "run_times": {"this_property": ["r²SCAN+SOC single point with band energies (24 atoms, 36 k-points, with a search for the band edges over many further k-points): 28 s on 16 vCPUs (AMD EPYC)."]}}